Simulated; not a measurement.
{"material": "amorphous Si₂N₂O", "defect": "Ga in place of Si", "method": "These results are calculated by density functional theory, in the hybrid HSE06 unless a key names another functional. The film is modelled by 6 periodic cells, with no surface, which were chosen from 32 for a low energy, a wide gap and few dangling bonds. First the learned potential PET-MAD-S 1.6 quenched 1 from the melt at about 60 K/ps, with springs to keep hot anions from pairing; learned NEP potentials quenched 5 from the melt at about 4 K/ps and a chosen density, with springs against gas molecules, and the learned PET-MAD-S 1.6 annealed those. r²SCAN then aged each by keeping whichever of over 100 local disturbances lowered it, and r²SCAN+rVV10 relaxed it to zero stress. Plain r²SCAN then relaxed its atoms once more. Each site is a random Si atom of a cell. The film only relaxes about the defect, and isn't melted or annealed with it, so an impurity that was there during growth may be bonded otherwise. Our plane-wave PAW DFT code relaxed each charge at fixed volume and spin, first in r²SCAN (500 eV) from distorted starts and from the neighbouring charges' structures, and then in HSE06 (450 eV) from the best of those, at the k-point (¼, ¼, ¼), with Γ too for the band edges. Spin–orbit coupling and zero-point motion are left out. Charged cells have Kumagai and Oba's correction, and vertical levels that of Gake et al., both in our own code, with the film's dielectric constants from perturbation theory in r²SCAN, at Γ in one to three of its cells.", "known_error": "In our tests, mostly on vacancies, H and main-group guests in oxides and nitrides, a site's thermodynamic level in HSE06 moved by 0.05 eV in VASP at the same structures (root mean square), by 0.2 in a cell four times as large, and by 0.2 with 60% more starts, which moved a mean of six sites by 0.1. Most hardly moved, and a few by 1 eV or more. Those starts moved HSE06's vertical levels by 0.4 eV, and formation energies in both HSE06 and r²SCAN by 0.2, apart from two sites in Si₃N₄. Where we compared them, HSE06's gaps of such cells lay from about 1.5 eV under measured ones (SiO₂ and AlN) to about 1 over (Nb₂O₅), so whether a level near an edge is in a real film's gap isn't settled.", "check_against_measurements": "We found no measured level of an identified defect in an amorphous nitride. In HSE06, eleven vertical levels in amorphous oxides were 0.9 eV from measured absorption, photoemission and detrapping energies (root mean square), which misses our bar of 0.6, though an absorption also has the attraction that these leave out. The error in a change was 1.2 eV, against 2.1 for predicting none. HSE06's thermodynamic levels in two silicate glasses failed against redox potentials in melts: under 80% of pairs were in order, and changes were worse than predicting none. A melt compensates each charge and these cells don't, and the errors follow the defect's charge, by about 1 eV for each unit.", "definitions": "A level is the Fermi level at which two relaxed charges are equal in energy, whatever barrier lies between them. A vertical level keeps the atoms of its first charge, and has no attraction between electron and hole. Each method's edges are its own highest filled and lowest empty levels of the same cell with nothing added. They can be tail states, and they and the film's own traps can lie on the miscoordinated atoms that a fast quench leaves. U is the level at which a charge gains an electron less that at which it loses one. It is given only at sites where every carrier is on or beside the defect, and the spin on the Ga changes in both steps with no bond between anions made or broken, so its mean needn't be the difference of the mean levels. A carrier counts as spread if under about half of it lies in a sphere of 15 atoms' volume. So small a cell can't hold a shallow, hydrogen-like state. A state with no unpaired electron is spin-restricted. Each method has its own state of each charge, which is the lowest that it found, except that one with a spread carrier has to be 0.7 eV lower to count, and one with a carrier trapped elsewhere 0.5 eV. Charges that weren't tried can be lower, as the film itself can trap further carriers. A bond is any contact within 0.45 Å of the covalent radii's sum that no third atom bridges at over 80°. Formation energies have the Fermi level at the method's own valence edge, and exchange atoms with α-Ga and Si. They leave out what the glass itself gained, where undoing the defect shows a gain. If the Ga held all the change, its formal valence would be the charge plus 4. An atom's spin or share is that in its Voronoi cell.", "charges_tried": ["0", "−1", "−2"], "charges_left_out_as_too_large_for_the_cell": ["−3"], "site": "4 of 6", "place_angstrom": [4.96, 1.43, 6.0], "bonds_of_the_Si_that_was_there_in_r2scan": "N at 1.74, N at 1.75, N at 1.78, N at 1.79 Å", "the_host_cells_atoms_by_number_of_bonds_in_r2scan": {"N": {"2": 1, "3": 42, "4": 1}, "O": {"2": 21, "3": 1}, "Si": {"4": 43, "5": 1}}, "structure_before_relaxing_made_from_the_r2scan_host": {"lattice_angstrom": [[10.914, -0.054, 0.13], [-0.053, 10.966, 0.241], [0.13, 0.241, 10.804]], "positions_angstrom": {"N1": [7.07, 7.89, 7.65], "N2": [8.35, 8.56, 3.06], "N3": [9.15, 5.31, 3.82], "N4": [4.66, 2.95, 1.29], "N5": [0.16, 7.31, 9.92], "N6": [0.18, 7.77, 3.77], "N7": [9.4, 1.36, 2.13], "N8": [4.72, 7.59, 9.45], "N9": [7.15, 4.11, 5.3], "N10": [1.96, 6.48, 0.44], "N11": [10.13, 6.5, 1.86], "N12": [2.48, 6.41, 8.42], "N13": [0.32, 10.53, 9.38], "N14": [7.04, 9.57, 5.29], "N15": [10.69, 0.41, 7.08], "N16": [4.58, 2.88, 9.33], "N17": [0.65, 8.8, 1.21], "N18": [1.11, 5.06, 3.79], "N19": [4.57, 0.67, 7.57], "N20": [6.7, 1.43, 5.86], "N21": [6.26, 9.37, 9.93], "N22": [10.74, 10.15, 3.73], "N23": [9.74, 8.45, 8.15], "N24": [2.72, 9.41, 2.91], "N25": [6.81, 4.29, 10.28], "N26": [9.08, 0.67, 4.9], "N27": [0.22, 2.04, 4.36], "N28": [8.83, 8.58, 10.92], "N29": [4.14, 2.86, 6.56], "N30": [2.09, 1.67, 8.58], "N31": [4.63, 4.91, 4.65], "N32": [6.81, 4.12, 2.55], "N33": [9.22, 5.74, 6.67], "N34": [9.28, 2.9, 6.58], "N35": [4.42, 7.42, 1.33], "N36": [1.86, 0.17, 0.3], "N37": [9.03, 4.03, 0.93], "N38": [4.16, 11.0, 5.42], "N39": [3.83, 0.69, 2.48], "N40": [4.1, 5.25, 10.42], "N41": [7.07, 0.14, 3.15], "N42": [5.15, 9.08, 3.41], "N43": [2.75, 3.19, 3.56], "N44": [4.99, 5.14, 7.8], "O45": [4.12, 9.87, 0.55], "O46": [9.26, 8.27, 5.68], "O47": [2.71, 5.19, 6.16], "O48": [7.08, 1.91, 0.96], "O49": [8.5, 10.62, 9.13], "O50": [2.2, 10.32, 7.25], "O51": [0.53, 4.55, 7.42], "O52": [0.39, 3.21, 2.02], "O53": [0.66, 7.03, 6.59], "O54": [3.16, 6.91, 3.8], "O55": [2.4, 3.08, 10.89], "O56": [7.64, 10.5, 0.95], "O57": [7.62, 6.35, 1.67], "O58": [9.33, 3.99, 8.99], "O59": [6.92, 3.19, 7.84], "O60": [5.27, 2.46, 3.88], "O61": [7.24, 6.82, 5.12], "O62": [8.61, 6.26, 9.69], "O63": [4.64, 9.01, 7.33], "O64": [10.91, 2.27, 10.65], "O65": [2.31, 8.95, 9.78], "O66": [3.49, 5.1, 2.18], "Si67": [10.14, 1.57, 5.9], "Si68": [4.92, 8.69, 10.79], "Si69": [10.18, 0.81, 3.57], "Si70": [3.12, 10.66, 1.51], "Si71": [9.83, 4.28, 7.47], "Si72": [10.1, 2.67, 1.21], "Si73": [4.06, 10.4, 3.85], "Si74": [8.49, 4.71, 10.17], "Si75": [4.24, 4.56, 6.29], "Si76": [7.34, 8.14, 6.09], "Si77": [5.95, 3.99, 4.05], "Si78": [0.45, 7.12, 0.78], "Si79": [3.76, 2.05, 8.1], "Si80": [3.02, 5.13, 3.75], "Si81": [7.46, 0.29, 4.84], "Si82": [9.49, 7.61, 9.65], "Si83": [1.08, 3.31, 3.5], "Si84": [1.27, 9.93, 10.63], "Si85": [6.85, 9.4, 3.58], "Si86": [3.91, 3.59, 10.72], "Si87": [3.82, 10.33, 7.02], "Si88": [7.53, 2.85, 6.39], "Si89": [4.01, 2.37, 2.79], "Si90": [1.83, 7.37, 9.63], "Si91": [4.12, 6.09, 8.93], "Si92": [8.19, 5.49, 5.26], "Si93": [9.91, 10.19, 8.44], "Si94": [7.82, 0.76, 1.75], "Si95": [9.74, 8.76, 4.12], "Si96": [0.96, 9.08, 2.88], "Si97": [5.79, 8.5, 8.45], "Si98": [8.3, 4.97, 2.28], "Si99": [8.69, 7.56, 1.66], "Si100": [5.88, 3.93, 8.82], "Si101": [3.5, 6.02, 0.91], "Si102": [1.57, 5.78, 7.13], "Si103": [6.31, 3.32, 1.07], "Si104": [1.55, 1.88, 10.25], "Si105": [3.93, 7.98, 2.88], "Si106": [10.0, 7.32, 6.88], "Si107": [7.79, 9.88, 10.4], "Si108": [1.26, 0.34, 7.84], "Si109": [10.73, 6.05, 3.49], "Ga110": [4.96, 1.43, 6.0]}}, "gap_in_hse06_ev": 4.78, "gap_in_r2scan_ev": 3.81, "levels": [{"charges": "0/−1", "above_valence_edge_in_hse06_ev": 0.99, "below_conduction_edge_in_hse06_ev": 3.79, "above_valence_edge_in_r2scan_ev": 0.43, "notes_on_hse06": ["Here the spin changes on the atoms beside the Ga, and hardly on the Ga itself."]}, {"charges": "−1/−2", "above_valence_edge_in_hse06_ev": 4.62, "below_conduction_edge_in_hse06_ev": 0.16, "above_valence_edge_in_r2scan_ev": 3.87, "notes_on_hse06": ["Here a carrier lies mainly on the film's atoms beyond the defect's first neighbours at charge −2, in a trap that the film has anyway or that the defect made."]}], "vertical_levels": [{"from_charge": "0", "to_charge": "−1", "above_valence_edge_in_hse06_ev": 2.49, "below_conduction_edge_in_hse06_ev": 2.29}], "states_in_hse06": [{"charge": "0", "unpaired_electrons": 1, "carriers": "on or beside the defect", "lowest_of_the_charges_tried_at_fermi_levels": "below 0.99 eV", "formation_energy_in_r2scan_ev": 3.0, "bonds_of_the_added_Ga": "N at 1.87, N at 1.91, N at 1.91, O at 1.96 Å", "atoms_with_most_spin": [{"atom": "N19", "spin": 0.81, "from_the_added_atom_angstrom": 2.7, "bonds": "Si at 1.71, Si at 1.71 Å"}], "unpaired_electrons_tried_in_either_method": [1], "starts": {"HSE06": 3, "r²SCAN": 13}, "largest_force_ev_per_angstrom": 0.016, "relaxed_positions_of_atoms_that_moved_over_0.15_angstrom": {"N19": [4.38, 0.55, 7.89], "Ga110": [4.89, 1.65, 5.53]}}, {"charge": "−1", "unpaired_electrons": 0, "lowest_of_the_charges_tried_at_fermi_levels": "above 0.99 eV and below 4.62 eV", "formation_energy_in_r2scan_ev": 3.43, "correction_included_in_hse06_ev": 0.24, "bonds_of_the_added_Ga": "N at 1.90, N at 1.90, N at 1.96, N at 2.04, O at 2.27 Å", "unpaired_electrons_tried_in_either_method": [0], "starts": {"HSE06": 1, "r²SCAN": 8}, "largest_force_ev_per_angstrom": 0.014, "relaxed_positions_of_atoms_that_moved_over_0.15_angstrom": {"N29": [3.95, 2.94, 6.62], "N38": [3.99, 10.87, 5.4], "O47": [2.72, 5.34, 6.11], "Ga110": [4.93, 1.5, 5.86]}}, {"charge": "−2", "unpaired_electrons": 1, "carriers": "some trapped elsewhere in the film", "lowest_of_the_charges_tried_at_fermi_levels": "above 4.62 eV", "formation_energy_in_r2scan_ev": 7.3, "correction_included_in_hse06_ev": 0.96, "bonds_of_the_added_Ga": "N at 1.90, N at 1.90, N at 1.94, N at 2.05, O at 2.29 Å", "atoms_with_most_spin": [{"atom": "Si85", "spin": 0.51, "from_the_added_atom_angstrom": 4.6, "bonds": "N at 1.78, N at 1.81, N at 1.81, N at 1.92 Å"}, {"atom": "N2", "spin": 0.11, "from_the_added_atom_angstrom": 6.1, "bonds": "Si at 1.69, Si at 1.70, Si at 1.92 Å"}], "unpaired_electrons_tried_in_either_method": [1], "starts": {"HSE06": 2, "r²SCAN": 12}, "largest_force_ev_per_angstrom": 0.025, "relaxed_positions_of_atoms_that_moved_over_0.15_angstrom": {"N2": [8.51, 8.57, 3.06], "N14": [7.04, 9.53, 5.13], "N29": [3.96, 2.95, 6.63], "N38": [3.89, 10.94, 5.44], "N42": [4.99, 9.09, 3.54], "O56": [7.83, 10.62, 0.82], "Si73": [3.91, 10.37, 3.91], "Si85": [6.78, 9.33, 3.35], "Ga110": [4.93, 1.5, 5.87]}}]}